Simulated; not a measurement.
{"formula": "Ca4Mn3SbO12", "space_group": "P-1", "property": "orbital make-up of the electronic states", "method": {"name": "r²SCAN+U (U = 1.7 eV on Mn), with Löwdin's projections of the states", "program": "our DFT code", "known_error": "In our tests on eleven compounds of Cr to Ni, VASP's U, which acts on other orbitals than our DFT code's, gave the d states 1 to 9 points more of the valence edge, in one made the lowest empty state another band's, and moved the d states' centre up by up to 0.4 eV and the anion's p down by up to 0.6 in the five where those were compared, while another choice of orbitals often changes a share by 10 to 60% of itself."}, "notes": ["Our DFT code projects the states on free atoms' orbitals, made orthogonal by Löwdin's method, and our own script averages over energy, so counts and shares are approximate.", "A shell's centre is the mean energy of the middle 80% of its filled states, over all its element's atoms, and its marks are the means around their 10% and 90% points. Its count includes its share of the bonds, so a formally empty shell has one too.", "What a shell has below the lowest energy that is counted, as in the 2s bands of N, O and F, is left out, so its count can be short.", "Energies are from the Fermi level, and states are counted down to −12 eV, or −17 for Sb 5s. A shell may have gaps between its marks, so its centre is a mean and needn't be a level. Weight in a distant band can pull a mark far out, and the centre too.", "The U lowers the filled states of the shell that it acts on and raises the empty ones, so these figures depend on its size.", "Densities of states are of both spins, and are converged to about 5%, except beside narrow peaks and in dips. Those at the Fermi level are averaged over about 0.1 eV, so beside a steep edge they take in its tail.", "The rest of the states lies in shells that aren't named, such as most elements' outer s, or in no orbital, as between the atoms. Most metals' empty p shells aren't projected on, so their neighbours' counts and shares take in part of that weight.", "The empty d shell of Ca is projected on for the shares, and not for the counts.", "The d shell of Ca is wide enough to take in part of the neighbours' states, so its weight at the Fermi level can be too high.", "These states are calculated without spin–orbit coupling, which would split Sb 5p.", "The remaining notes are on the crystal's structure and ground state.", "r²SCAN+U can choose the wrong magnetic order, or give one to a crystal that really has none."], "caution": "The crystal's structure or ground state is in some doubt; see the notes after the results.", "values": {"filled_shells": {"Mn 3d": {"electrons_per_atom": 4.8, "centre_eV": -4.78, "lower_mark_eV": -6.5, "upper_mark_eV": -1.8}, "Sb 5s": {"electrons_per_atom": 0.6, "centre_eV": -9.82, "lower_mark_eV": -10.0, "upper_mark_eV": -7.5}, "Sb 5p": {"electrons_per_atom": 1.0, "centre_eV": -6.56, "lower_mark_eV": -7.3, "upper_mark_eV": -3.9}, "O 2p": {"electrons_per_atom": 5.1, "centre_eV": -3.65, "lower_mark_eV": -6.4, "upper_mark_eV": -1.8}}, "states_at_the_fermi_level_per_eV_per_atom": 0.09, "mean_states_per_eV_per_atom_in_ranges_from_the_fermi_level": {"−1.5 to 0 eV": 0.061, "−0.3 to 0 eV": 0.11, "0 to 0.3 eV": 0.095, "0 to 1.5 eV": 0.1}, "shares_at_the_fermi_level_percent": {"Mn 3d": 52, "O 2p": 38, "Sb 5s": 1, "Ca 3d": 1, "the rest": 8}, "states_at_the_fermi_level_per_eV_per_atom_of_its_element": {"Ca 3d": 0.005, "Mn 3d": 0.31, "Sb 5s": 0.025, "Sb 5p": 0.007, "O 2p": 0.056}}, "structure": {"cell": {"a": 5.336, "b": 5.403, "c": 7.62, "alpha": 90.07, "beta": 90.09, "gamma": 89.98}, "sites": [["Ca", "2i", 0.01, 0.5465, 0.7664], ["Ca", "2i", 0.4936, 0.0375, 0.7674], ["Mn", "1a", 0, 0, 0], ["Mn", "1b", 0, 0, 0.5], ["Mn", "1e", 0.5, 0.5, 0], ["Sb", "1h", 0.5, 0.5, 0.5], ["O", "2i", 0.0746, 0.0186, 0.2524], ["O", "2i", 0.1988, 0.2949, 0.5439], ["O", "2i", 0.216, 0.286, 0.964], ["O", "2i", 0.287, 0.7836, 0.9639], ["O", "2i", 0.2958, 0.7991, 0.5446], ["O", "2i", 0.4209, 0.5191, 0.2482]], "relaxed_in": "r²SCAN+U (U = 1.7 eV on Mn)", "starting_structure": "a calculated one from the Materials Project"}, "ground_state": {"method": "r²SCAN+U", "program": "our DFT code", "energy_above_hull_meV_per_atom": 18, "magnetic_order": "ferromagnetic"}, "notes_on_the_results": {"notes": ["Within 1.5 eV of the Fermi level the density of states, per eV and atom and averaged over about 0.1 eV, is highest (0.54) at the lower end of that range. Unaveraged, it is under 0.002, as in a gap or a very light band, from about −1.37 to −0.72 eV.", "The remaining notes are on the crystal's structure and ground state.", "The electrons with a U may settle in several states, and this is the lowest that a search found in this cell.", "The ground state's Fermi level lies about 0.7 eV above a gap of about 0.7 eV, with 1 electron between them for every 20 atoms.", "The crystal comes out as a metal with its U, which suits insulators: a U favours moments, and an order of charges or orbitals that would open a gap can be missed."]}, "run_times": {"this_property": ["Our DFT code, r²SCAN+U single point with density of states, 2 runs (20 atoms, 245 k-points, 1,296-point k-mesh for the density of states, spin-polarised): 3.7 to 3.8 min each on 16 vCPUs (AMD EPYC).", "Of these, the runs added for the analysis of the shells (methods run: r²SCAN+U) used 60 vCPU-minutes.", "Of these, the runs added for the analysis of the Fermi level (methods run: r²SCAN+U) used 59 vCPU-minutes.", "A calculation may also rest on runs that weren't added for it."]}}